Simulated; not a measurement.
{"material": "amorphous SiO₂/largely crystalline HfO₂ with an oxide layer of 50% Be and 50% Nb", "family": "dipole layers between amorphous silica and largely crystalline hafnia", "design": {"dopant": "Nb", "codopant": "Be", "share": 50}, "added_cations_1e14_per_cm2": {"Be": 3.63, "Nb": 3.63}, "method": "Learned potentials made this structure. NEP89 quenched the two films, and PET-MAD relaxed them, and then, with every mass set to 25 u, melted the middle of the stack at 5000 K, held it at 3200 K for 4.5 ps, cooled it to 1400 K in 9 ps and then to 100 K, and relaxed it. r²SCAN at 500 eV (PAW, Γ point, dipole correction) then relaxed it for up to 12 steps, towards 0.12 eV/Å. Atoms tagged 0 stayed where the potentials put them, and those tagged 2 moved as one body. The undoped stacks' and crystalline oxides' values were calculated beforehand in the DFT code, with the same PAW files. A threshold shift is the vacuum step of a blank, which is the same stack with a layer of HfO₂, less this stack's.", "check_against_measurements": "This method missed its check: for six elements, differences between mean shifts were 0.32 V off, where 0.25 was allowed and predicting no change gives 0.44. That supports a large change's direction, and not its size. The other quantities are unchecked. No measured shift was compared for Be. No measured shift was compared for Nb.", "limits": "There is no silicon channel, gate metal or fixed charge, and the layer was put at the interface by hand. The potentials have no explicit long-range electrostatics. PET-MAD's energies favour large dipoles more than r²SCAN's do, so it probably exaggerates differences between layers. The slab's free faces can set its gap. The melt's height is fixed by an assumed volume for each oxide, which the added thickness mostly repeats.", "note": "This is one small glass. Its step scatters from glass to glass by 0.6 to 1.2 V, depending on the layer, so only the mean of many is a prediction. A state's shares are as the DFT code divides it among the atoms, and another division would give other shares.", "zero_of_the_shifts": "The blank only adds HfO₂ to HfO₂, which should shift nothing, yet its vacuum step lies 0.26 ± 0.05 V from that of the stack with no layer, for an unknown cause. So the zero of these shifts is unsure by about that much, and those from the blank were mostly more negative than the measured ones. This layer's mean shift is negative from the blank and positive from the stack with no layer, so the calculation doesn't show which way it moves a threshold.", "threshold_shift_of_all_cells_V": {"mean": -0.103, "standard_error": 0.074, "cells": 126, "mean_from_the_stack_with_no_layer": 0.166}, "r2SCAN": {"vacuum_step_hafnia_less_silica_eV": -1.783, "slab_gap_eV": 3.624, "highest_filled_state_shares": {"O": 0.94, "Si": 0.03, "Hf": 0.01, "Nb": 0.0, "Be": 0.02}, "lowest_empty_state_shares": {"O": 0.31, "Si": 0.0, "Hf": 0.05, "Nb": 0.63, "Be": 0.0}, "threshold_shift_V": 0.785, "largest_force_left_eV_per_angstrom": 0.169, "dopants": {"Be": {"effective_coordination_number": 3.24, "oxygen_bond_angstrom": 1.582, "share_of_its_oxygens_on_Si": 0.25, "share_of_its_oxygens_on_Hf": 0.58}, "Nb": {"effective_coordination_number": 4.18, "oxygen_bond_angstrom": 1.889, "share_of_its_oxygens_on_Si": 0.17, "share_of_its_oxygens_on_Hf": 0.78}}, "Si_O_Si_bridges": 42, "oxygens_on_one_Si": 12, "O_O_bonds": 0}, "structure_from_the_learned_potentials": {"cell_angstrom": [10.5, 10.5, 29.0], "elements": "O O Si Si Si Si O Si O O O Si O O O O O O O O Si Si Si Si O O O O O O O Si O O O O O O Si O Si O O O Si Si Si Si O O Si Si Si O O O Si O O O O O O Si Si Si O O O O O O Hf O O O Hf O Hf O O Hf Hf O Hf O O O O Hf O Hf Hf O O O O O O O O O O O O O O O O Hf O O Hf Hf O Hf O O O O Hf Hf Hf O Hf Hf Hf Hf O O O O O O Hf O O O O Hf Hf O O Hf Nb O Be Be Nb O O O O O Nb Be Be O O O Nb O O O O O", "tags": "0100001111100111010100100100001000100110110110111110111110110001001100001121112222212221222111221122212121111112122221121212122112112221121121211111111111111111111111", "positions_angstrom": [[1.488, 1.186, 7.07], [3.416, 1.452, 9.782], [5.208, 3.607, 6.414], [2.001, 6.512, 8.635], [0.108, 1.765, 7.765], [2.524, 10.424, 6.844], [2.359, 3.605, 10.203], [8.123, 0.921, 12.062], [4.087, 3.331, 12.177], [5.518, 8.963, 12.914], [7.021, 2.122, 12.284], [10.142, 4.735, 8.065], [2.964, 9.984, 8.363], [9.146, 8.458, 10.5], [4.59, 9.816, 10.527], [8.614, 0.069, 13.323], [0.076, 7.246, 5.271], [6.342, 6.771, 15.148], [6.92, 10.474, 6.283], [5.816, 8.983, 16.353], [5.449, 0.636, 6.617], [6.545, 5.991, 6.556], [3.418, 4.38, 11.118], [3.738, 6.014, 6.279], [5.057, 3.62, 8.031], [6.545, 3.876, 10.238], [7.717, 6.801, 5.8], [5.443, 2.107, 5.938], [2.614, 6.814, 5.447], [1.752, 9.341, 5.913], [2.166, 7.206, 10.067], [5.653, 4.68, 9.094], [9.348, 0.839, 7.256], [1.266, 7.563, 7.639], [6.581, 8.222, 10.425], [9.539, 5.99, 7.244], [3.376, 6.123, 7.864], [4.42, 7.296, 11.336], [9.675, 4.724, 11.012], [9.103, 8.836, 6.386], [5.309, 8.615, 11.352], [0.626, 1.781, 9.306], [10.342, 3.314, 7.284], [9.439, 1.665, 11.491], [6.914, 3.667, 11.805], [9.23, 7.217, 6.2], [1.988, 2.045, 10.188], [6.415, 2.206, 16.376], [4.437, 5.092, 10.075], [9.3, 4.453, 9.451], [0.224, 2.288, 12.236], [4.172, 0.146, 9.242], [2.837, 7.094, 11.559], [8.339, 4.468, 11.931], [10.157, 6.232, 11.28], [8.036, 7.085, 12.593], [9.364, 7.536, 11.798], [7.96, 9.428, 8.48], [0.115, 2.235, 13.834], [7.524, 0.067, 10.833], [6.523, 4.466, 5.988], [3.907, 4.44, 5.851], [3.986, 0.092, 6.097], [7.798, 9.195, 10.04], [1.427, 7.761, 6.022], [8.323, 10.082, 7.054], [6.199, 4.423, 13.108], [2.706, 5.529, 12.002], [5.176, 6.732, 6.089], [1.083, 5.178, 8.675], [6.45, 5.825, 8.207], [5.37, 0.556, 8.236], [4.84, 8.275, 14.676], [9.454, 5.512, 20.019], [7.507, 4.292, 21.907], [8.28, 8.957, 18.039], [7.201, 7.525, 16.955], [5.63, 2.625, 19.861], [7.508, 8.073, 23.286], [0.512, 6.826, 21.704], [4.007, 4.298, 21.916], [5.758, 5.408, 22.19], [4.006, 8.076, 23.292], [9.501, 8.3, 20.082], [5.758, 0.164, 22.198], [0.507, 4.297, 21.916], [9.257, 1.527, 23.679], [0.06, 3.094, 19.437], [2.256, 1.532, 23.686], [4.007, 2.828, 23.31], [5.758, 1.529, 23.676], [10.392, 9.71, 18.82], [7.508, 8.555, 19.907], [6.041, 1.015, 17.515], [2.258, 9.224, 23.723], [2.257, 3.976, 23.729], [8.073, 3.059, 18.662], [1.066, 0.83, 19.237], [9.254, 3.972, 23.728], [0.51, 9.551, 21.906], [4.0, 1.578, 21.723], [3.001, 3.418, 18.478], [2.256, 6.781, 23.67], [7.972, 5.7, 17.599], [7.506, 1.574, 21.721], [3.928, 4.422, 15.231], [9.171, 0.596, 20.023], [5.337, 5.438, 20.017], [2.39, 8.133, 12.664], [1.917, 0.536, 15.333], [3.624, 6.97, 15.267], [3.995, 6.827, 21.706], [9.648, 2.955, 15.416], [0.509, 8.074, 23.291], [5.76, 9.22, 23.718], [2.258, 0.17, 22.204], [7.508, 9.547, 21.9], [2.911, 1.945, 14.347], [4.165, 5.871, 17.678], [4.006, 9.551, 21.906], [1.376, 2.475, 18.06], [0.507, 2.827, 23.311], [4.838, 3.989, 18.668], [9.259, 6.777, 23.658], [0.611, 6.858, 19.664], [9.257, 5.408, 22.19], [2.257, 5.414, 22.195], [4.153, 6.944, 19.358], [6.214, 7.533, 18.85], [5.76, 3.974, 23.729], [6.271, 10.224, 19.985], [2.382, 5.972, 19.977], [5.756, 6.78, 23.657], [0.509, 1.579, 21.724], [7.507, 2.825, 23.307], [1.432, 8.579, 19.292], [3.006, 0.924, 17.241], [9.256, 9.217, 23.716], [4.011, 8.957, 18.48], [7.124, 1.504, 19.554], [9.259, 0.164, 22.199], [8.769, 7.604, 15.615], [7.506, 6.82, 21.702], [7.556, 5.752, 13.913], [4.455, 10.204, 17.261], [1.56, 1.554, 11.684], [0.032, 1.705, 20.154], [9.909, 9.789, 13.469], [9.156, 4.506, 18.427], [5.902, 3.572, 17.045], [1.009, 7.282, 14.795], [5.568, 1.98, 15.0], [7.977, 2.122, 15.998], [10.419, 3.916, 17.062], [0.025, 7.666, 16.21], [3.884, 5.771, 16.106], [1.168, 8.344, 13.549], [0.811, 9.914, 14.18], [0.433, 9.398, 16.863], [0.285, 3.814, 11.715], [4.318, 3.11, 14.078], [3.61, 9.782, 15.491], [0.6, 1.65, 16.344], [10.228, 8.415, 12.812], [8.942, 4.66, 14.732], [0.18, 6.49, 17.697]]}, "structure_after_r2SCAN": {"cell_angstrom": [10.5, 10.5, 29.0], "elements": "O O Si Si Si Si O Si O O O Si O O O O O O O O Si Si Si Si O O O O O O O Si O O O O O O Si O Si O O O Si Si Si Si O O Si Si Si O O O Si O O O O O O Si Si Si O O O O O O Hf O O O Hf O Hf O O Hf Hf O Hf O O O O Hf O Hf Hf O O O O O O O O O O O O O O O O Hf O O Hf Hf O Hf O O O O Hf Hf Hf O Hf Hf Hf Hf O O O O O O Hf O O O O Hf Hf O O Hf Nb O Be Be Nb O O O O O Nb Be Be O O O Nb O O O O O", "tags": "0100001111100111010100100100001000100110110110111110111110110001001100001121112222212221222111221122212121111112122221121212122112112221121121211111111111111111111111", "positions_angstrom": [[1.488, 1.186, 7.07], [3.415, 1.439, 9.824], [5.208, 3.607, 6.414], [2.001, 6.512, 8.635], [0.108, 1.765, 7.765], [2.524, 10.424, 6.844], [2.391, 3.636, 10.205], [8.132, 1.016, 12.056], [4.118, 3.434, 12.191], [5.658, 9.198, 12.846], [7.038, 2.215, 12.333], [10.142, 4.735, 8.065], [2.964, 9.984, 8.363], [9.213, 8.69, 10.575], [4.59, 9.782, 10.492], [8.632, 0.118, 13.282], [0.076, 7.246, 5.271], [6.691, 7.24, 15.171], [6.92, 10.474, 6.283], [6.117, 9.535, 16.293], [5.449, 0.636, 6.617], [6.545, 5.991, 6.556], [3.43, 4.446, 11.113], [3.738, 6.014, 6.279], [5.057, 3.62, 8.031], [6.533, 3.894, 10.257], [7.717, 6.801, 5.8], [5.443, 2.107, 5.938], [2.614, 6.814, 5.447], [1.752, 9.341, 5.913], [2.267, 7.221, 10.036], [5.653, 4.68, 9.094], [9.348, 0.839, 7.256], [1.266, 7.563, 7.639], [6.66, 8.284, 10.446], [9.539, 5.99, 7.244], [3.376, 6.123, 7.864], [4.518, 7.331, 11.462], [9.648, 4.84, 10.986], [9.103, 8.836, 6.386], [5.376, 8.67, 11.349], [0.641, 1.809, 9.305], [10.342, 3.314, 7.284], [9.428, 1.807, 11.502], [6.911, 3.749, 11.828], [9.23, 7.217, 6.2], [1.998, 2.078, 10.196], [6.613, 2.659, 16.297], [4.45, 5.152, 10.068], [9.276, 4.495, 9.442], [0.218, 2.436, 12.226], [4.172, 0.146, 9.242], [2.905, 7.165, 11.54], [8.32, 4.59, 11.922], [10.122, 6.363, 11.191], [8.07, 7.22, 12.583], [9.41, 7.674, 11.804], [7.96, 9.428, 8.48], [0.114, 2.438, 13.827], [7.52, 0.216, 10.786], [6.523, 4.466, 5.988], [3.907, 4.44, 5.851], [3.986, 0.092, 6.097], [7.832, 9.312, 10.054], [1.427, 7.761, 6.022], [8.323, 10.082, 7.054], [6.197, 4.539, 13.125], [2.725, 5.605, 11.999], [5.176, 6.732, 6.089], [1.083, 5.178, 8.675], [6.45, 5.825, 8.207], [5.37, 0.556, 8.236], [5.143, 8.694, 14.683], [9.788, 6.121, 19.931], [7.83, 4.973, 21.83], [8.615, 9.66, 17.992], [7.571, 8.152, 16.889], [6.025, 3.307, 19.79], [7.831, 8.754, 23.208], [0.835, 7.508, 21.627], [4.33, 4.979, 21.839], [6.081, 6.09, 22.113], [4.328, 8.757, 23.214], [9.822, 8.95, 20.016], [6.081, 0.846, 22.121], [0.83, 4.978, 21.839], [9.58, 2.208, 23.601], [0.454, 3.74, 19.323], [2.579, 2.213, 23.608], [4.33, 3.509, 23.232], [6.08, 2.21, 23.599], [10.742, 10.358, 18.78], [7.824, 9.222, 19.824], [6.237, 1.564, 17.502], [2.58, 9.905, 23.645], [2.58, 4.658, 23.652], [8.448, 3.668, 18.501], [1.422, 1.464, 19.214], [9.577, 4.654, 23.65], [0.833, 10.232, 21.829], [4.323, 2.26, 21.646], [3.397, 3.912, 18.338], [2.579, 7.463, 23.592], [8.345, 6.321, 17.507], [7.829, 2.256, 21.644], [4.002, 4.75, 15.247], [9.516, 1.278, 19.958], [5.652, 6.048, 19.914], [2.372, 8.296, 12.496], [1.972, 0.747, 15.417], [3.957, 7.313, 15.08], [4.318, 7.508, 21.628], [9.836, 3.332, 15.406], [0.832, 8.755, 23.213], [6.082, 9.901, 23.64], [2.58, 0.851, 22.126], [7.83, 10.228, 21.822], [2.93, 2.234, 14.416], [4.438, 6.417, 17.573], [4.329, 10.232, 21.829], [1.714, 3.04, 17.934], [0.83, 3.508, 23.233], [5.198, 4.578, 18.531], [9.582, 7.458, 23.581], [0.922, 7.499, 19.601], [9.58, 6.089, 22.113], [2.58, 6.095, 22.117], [4.466, 7.506, 19.261], [6.58, 8.146, 18.769], [6.083, 4.655, 23.651], [6.586, 10.896, 19.936], [2.688, 6.593, 19.907], [6.078, 7.461, 23.579], [0.832, 2.26, 21.646], [7.83, 3.506, 23.229], [1.754, 9.217, 19.288], [3.218, 1.392, 17.154], [9.579, 9.899, 23.638], [4.326, 9.498, 18.441], [7.476, 2.147, 19.472], [9.582, 0.845, 22.122], [9.156, 8.37, 15.618], [7.829, 7.502, 21.625], [7.53, 5.919, 13.892], [4.701, 10.722, 17.176], [1.539, 1.656, 11.707], [0.4, 2.371, 20.079], [9.902, 9.834, 13.567], [9.542, 5.124, 18.308], [6.237, 4.112, 16.877], [1.281, 7.448, 14.774], [5.637, 2.311, 15.032], [8.16, 2.464, 15.897], [10.746, 4.455, 16.9], [0.419, 8.236, 16.11], [4.083, 6.161, 16.013], [1.257, 8.45, 13.484], [0.824, 9.997, 14.319], [0.982, 9.926, 16.887], [0.285, 3.956, 11.684], [4.327, 3.382, 14.112], [3.799, 10.139, 15.481], [0.749, 2.042, 16.381], [10.28, 8.479, 12.876], [8.999, 4.985, 14.698], [0.481, 7.105, 17.639]]}, "run_times": ["melt and quench of 2 cells with the learned potential PET-MAD, 64 runs (166 atoms): 3,505 to 8,430 s each on 4 vCPUs (AMD EPYC).", "r²SCAN relaxation, 128 runs (166 atoms): 115 to 928 s each on 16 vCPUs (AMD EPYC, Intel Xeon).", "HSE06 single point, 4 runs (166 atoms): 408 to 660 s each on 16 vCPUs (AMD EPYC, Intel Xeon)."]}